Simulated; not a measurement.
{"formula": "Fe3O3(PO4)", "space_group": "R3m", "property": "infrared spectrum", "method": {"name": "r²SCAN+U (U = 2.5 eV on Fe), from the harmonic vibrations at Γ and the Born charges, with those charges from Berry phases, and with the electronic permittivity in HSE06", "program": "dft", "known_error": "In our tests of r²SCAN on 200 measured infrared and Raman lines of 41 crystals, half of the frequencies were within 1.6% and nine in ten within 7%, soft ones worst, but no intensity was compared with a measurement; none of those tests was on a magnet."}, "notes": ["In our tests HSE06's electronic permittivity was 5% below the measured one in MnO, and 7 to 25% below PBEsol+U's in four oxides.", "By symmetry, the optical modes are 7A1 + 10E, seen in both Raman and infrared spectra; and 3A2, seen in neither.", "The lines are at their harmonic, transverse frequencies. Stability away from Γ wasn't calculated. Intensities are areas, averaged over directions and for a mole of the formula as it's written. A relative one has the largest as 100, and is null where symmetry forbids the line. Brackets give the direction of the field that is absorbed. Only the main shares of the kinetic energy are given. A line with no motion named may still stretch bonds.", "The remaining notes are on the crystal's structure and ground state.", "In our tests on oxides, the gap in r²SCAN with a U missed measured ones by 0.5 eV on average, and was about as often too wide as too narrow.", "r²SCAN+U can choose the wrong magnetic order, or give one to a crystal that really has none."], "values": {"infrared_active_lines": 17, "strongest_line_cm-1": 1080, "its_intensity_km_per_mol": 2916, "total_intensity_km_per_mol": 11220, "highest_polar_longitudinal_frequency_cm-1": 1158, "lines": [{"frequency_cm-1": 45, "symmetry": "A2", "relative_intensity": null, "raman_active": false, "kinetic_energy": "O 80%, Fe 20%", "motion": "turns PO₄ groups"}, {"frequency_cm-1": 131, "symmetry": "E (⊥ c)", "relative_intensity": 4, "raman_active": true, "kinetic_energy": "O 63%, Fe 25%"}, {"frequency_cm-1": 180, "symmetry": "E (⊥ c)", "relative_intensity": 1, "raman_active": true, "kinetic_energy": "Fe 70%, O 30%"}, {"frequency_cm-1": 228, "symmetry": "A2", "relative_intensity": null, "raman_active": false, "kinetic_energy": "Fe 72%, O 28%"}, {"frequency_cm-1": 229, "symmetry": "A1 (∥ c)", "relative_intensity": 1, "raman_active": true, "kinetic_energy": "Fe 70%, O 20%"}, {"frequency_cm-1": 249, "symmetry": "E (⊥ c)", "relative_intensity": 20, "raman_active": true, "kinetic_energy": "O 79%, Fe 21%"}, {"frequency_cm-1": 307, "symmetry": "A1 (∥ c)", "relative_intensity": 15, "raman_active": true, "kinetic_energy": "O 84%"}, {"frequency_cm-1": 326, "symmetry": "E (⊥ c)", "relative_intensity": 27, "raman_active": true, "kinetic_energy": "O 77%, Fe 18%", "motion": "stretches Fe–O"}, {"frequency_cm-1": 349, "symmetry": "A1 (∥ c)", "relative_intensity": 15, "raman_active": true, "kinetic_energy": "O 54%, Fe 41%"}, {"frequency_cm-1": 369, "symmetry": "E (⊥ c)", "relative_intensity": 2, "raman_active": true, "kinetic_energy": "Fe 89%"}, {"frequency_cm-1": 395, "symmetry": "E (⊥ c)", "relative_intensity": 0, "raman_active": true, "kinetic_energy": "O 96%", "motion": "bends PO₄ groups"}, {"frequency_cm-1": 492, "symmetry": "A2", "relative_intensity": null, "raman_active": false, "kinetic_energy": "O 92%", "motion": "stretches Fe–O"}, {"frequency_cm-1": 528, "symmetry": "E (⊥ c)", "relative_intensity": 80, "raman_active": true, "kinetic_energy": "O 88%", "motion": "stretches Fe–O"}, {"frequency_cm-1": 541, "symmetry": "A1 (∥ c)", "relative_intensity": 0, "raman_active": true, "kinetic_energy": "O 61%, P 33%", "motion": "bends PO₄ groups"}, {"frequency_cm-1": 585, "symmetry": "E (⊥ c)", "relative_intensity": 14, "raman_active": true, "kinetic_energy": "O 63%, P 29%", "motion": "bends PO₄ groups"}, {"frequency_cm-1": 622, "symmetry": "A1 (∥ c)", "relative_intensity": 60, "raman_active": true, "kinetic_energy": "O 82%", "motion": "stretches Fe–O"}, {"frequency_cm-1": 663, "symmetry": "E (⊥ c)", "relative_intensity": 1, "raman_active": true, "kinetic_energy": "O 94%", "motion": "stretches Fe–O"}, {"frequency_cm-1": 906, "symmetry": "A1 (∥ c)", "relative_intensity": 30, "raman_active": true, "kinetic_energy": "O 66%, P 33%", "motion": "stretches P–O antisymmetrically"}, {"frequency_cm-1": 1045, "symmetry": "A1 (∥ c)", "relative_intensity": 15, "raman_active": true, "kinetic_energy": "O 96%", "motion": "stretches P–O"}, {"frequency_cm-1": 1080, "symmetry": "E (⊥ c)", "relative_intensity": 100, "raman_active": true, "kinetic_energy": "O 64%, P 36%", "motion": "stretches P–O antisymmetrically"}]}, "structure": {"cell": {"a": 8.03, "c": 6.871}, "sites": [["Fe", "9b", 0.1298, 0.8702, 0], ["P", "3a", 0, 0, 0.5922], ["O", "3a", 0, 0, 0.8223], ["O", "9b", 0.2066, 0.7934, 0.7745], ["O", "9b", 0.2283, 0.7717, 0.1966]], "relaxed_in": "r²SCAN+U (U = 2.5 eV on Fe)", "starting_structure": "a measured one from the Crystallography Open Database"}, "ground_state": {"method": "r²SCAN+U", "program": "dft", "energy_above_hull_meV_per_atom": 6, "magnetic_order": "antiferromagnetic"}, "notes_on_the_results": {"notes": ["The Born charges, as means over directions and each element's atoms, are 3.56 for Fe, 4.48 for P and −2.17 for O."]}, "run_times": {"this_property": ["r²SCAN+U finite-difference Γ-point phonons with their ground state (22 atoms, 4×4×4 k-mesh, spin-polarised): 10 min on 16 vCPUs (AMD EPYC).", "r²SCAN+U single point with Berry-phase polarisation, 17 runs (22 atoms, 5×5×5 k-mesh, spin-polarised): 41 s to 2.4 min each on 16 vCPUs (AMD EPYC), summing to 30 min.", "HSE06 single point (22 atoms, 3×3×3 k-mesh, spin-polarised): 32 s on 16 vCPUs (AMD EPYC).", "HSE06 DFPT permittivity and Born charges with their ground state (22 atoms, 3×3×3 k-mesh, spin-polarised): 4.6 min on 32 vCPUs (AMD EPYC).", "Together these used 13 vCPU-hours."]}}